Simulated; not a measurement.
{"formula": "K2Hf(PO4)2", "space_group": "P-3", "property": "spin–orbit splittings at the band edges", "method": {"name": "r²SCAN with spin–orbit coupling", "program": "dft", "known_error": "In our tests on 11 semiconductors with no atom heavier than tellurium, r²SCAN's split-off energies were typically 5% under the measured ones (in Carrier and Wei, arXiv:cond-mat/0403409), while its gaps are usually too narrow, and its spin splittings have had only one test against measurement (Sakano et al., arXiv:1205.3005)."}, "notes": ["The bands, and so the gap, were made self-consistent with spin–orbit coupling, with no atom moved.", "The crystal has an inversion, which with time reversal keeps every level twofold, so no band's spins are split.", "The remaining notes are on the crystal's structure and ground state.", "The gap in r²SCAN is typically 20 to 30% too narrow, by our tests."], "structure": {"cell": {"a": 5.154, "c": 9.026}, "sites": [["K", "2d", "1/3", "2/3", 0.3495], ["Hf", "1a", 0, 0, 0], ["P", "2d", "1/3", "2/3", 0.8069], ["O", "2d", "1/3", "2/3", 0.6396], ["O", "6g", 0.0867, 0.3599, 0.8661]], "relaxed_in": "r²SCAN", "starting_structure": "a calculated one, made by putting other elements into a structure from the Materials Project or the Crystallography Open Database and relaxing it with the learned potential PET-OMat"}, "values": {"r²SCAN_gap_without_the_coupling_eV": 5.76, "r²SCAN_gap_with_the_coupling_eV": 5.75, "valence_top_at": "A", "conduction_bottom_at": "Γ", "valence_spin_splitting_meV": 0, "valence_spin_splitting_coefficient_α_eV_Å": 0, "conduction_spin_splitting_meV": 0, "conduction_spin_splitting_coefficient_α_eV_Å": 0}, "ground_state": {"method": "r²SCAN", "program": "dft", "energy_above_hull_meV_per_atom": 0, "magnetic_order": "none"}, "notes_on_the_results": {"notes": ["Without the coupling, neither edge is a threefold level that lies clear of the other bands, so no split-off energy is given."]}, "run_times": {"this_property": ["r²SCAN+SOC single point with band energies (13 atoms, 48 k-points, with a search for the band edges over many further k-points): 7 s on 16 vCPUs (AMD EPYC)."]}}